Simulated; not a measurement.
{"formula": "MoNiPt2", "space_group": "Pmmn", "property": "orbital make-up of the electronic states", "method": {"name": "r²SCAN, with Löwdin's projections of the states", "program": "our DFT code", "known_error": "In our tests on 61 crystals, our DFT code and VASP agreed within 0.05 eV on a centre and 1 point on a share nine times in ten, but another choice of orbitals often changes a share by 10 to 60% of itself, and typically moves a centre by 0.1 eV, or by 0.3 for an early metal's d and 0.7 for a metal's p."}, "notes": ["Our DFT code projects the states on free atoms' orbitals, made orthogonal by Löwdin's method, and our own script averages over energy, so counts and shares are approximate.", "A shell's centre is the mean energy of the middle 80% of its filled states, over all its element's atoms, and its marks are the means around their 10% and 90% points. Its count includes its share of the bonds, so a formally empty shell has one too.", "Energies are from the Fermi level, and states are counted down to −12 eV, or −17 for Mo 4d. A shell may have gaps between its marks, so its centre is a mean and needn't be a level. Weight in a distant band can pull a mark far out, and the centre too.", "Densities of states are of both spins, and are converged to about 5%, except beside narrow peaks and in dips. Those at the Fermi level are averaged over about 0.1 eV, so beside a steep edge they take in its tail.", "The rest of the states lies in shells that aren't named, such as most elements' outer s, or in no orbital, as between the atoms. Most metals' empty p shells aren't projected on, so their neighbours' counts and shares take in part of that weight.", "These states are calculated without spin–orbit coupling, which would split Pt 5d."], "values": {"filled_shells": {"Mo 4d": {"electrons_per_atom": 5.2, "centre_eV": -3.48, "lower_mark_eV": -6.5, "upper_mark_eV": -0.7}, "Ni 3d": {"electrons_per_atom": 8.8, "centre_eV": -1.89, "lower_mark_eV": -4.0, "upper_mark_eV": -0.7}, "Pt 5d": {"electrons_per_atom": 8.8, "centre_eV": -4.35, "lower_mark_eV": -6.5, "upper_mark_eV": -1.6}}, "states_at_the_fermi_level_per_eV_per_atom": 0.89, "mean_states_per_eV_per_atom_in_ranges_from_the_fermi_level": {"−1.5 to 0 eV": 0.98, "−0.3 to 0 eV": 0.62, "0 to 0.3 eV": 0.78, "0 to 1.5 eV": 1.03}, "shares_at_the_fermi_level_percent": {"Mo 4d": 42, "Pt 5d": 27, "Ni 3d": 21, "the rest": 9}, "states_at_the_fermi_level_per_eV_per_atom_of_its_element": {"Mo 4d": 1.5, "Ni 3d": 0.73, "Pt 5d": 0.49}}, "structure": {"origin_choice": 2, "cell": {"a": 4.433, "b": 5.356, "c": 4.737}, "sites": [["Mo", "2a", 0.25, 0.25, 0.1544], ["Ni", "2b", 0.25, 0.75, 0.1564], ["Pt", "4e", 0.25, 0.501, 0.6744]], "relaxed_in": "r²SCAN", "starting_structure": "a calculated one, made by putting other elements into a structure from the Materials Project or the Crystallography Open Database and relaxing it with the learned potential PET-OMat"}, "ground_state": {"method": "r²SCAN", "program": "our DFT code", "energy_above_hull_meV_per_atom": 10, "magnetic_order": "none", "kind_of_order_is_decided_in_this_method": false}, "notes_on_the_results": {"notes": ["Within 1.5 eV of the Fermi level the density of states, per eV and atom and averaged over about 0.1 eV, is highest (1.49) at +1.10 eV. It stays above half of that from +0.68 to +1.48 eV. Within 1.5 eV of the Fermi level it is lowest (0.52) at −0.25 eV."]}, "run_times": {"this_property": ["Our DFT code, r²SCAN single point with density of states (8 atoms, 448 k-points, 2,520-point k-mesh for the density of states): 26 s on 16 vCPUs (AMD EPYC)."]}}